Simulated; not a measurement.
{"formula": "Mg6PtCu2", "space_group": "Immm", "property": "electric field gradients and quadrupole couplings", "method": {"name": "r²SCAN", "program": "dft", "known_error": "These runs use's own PAW data, which differ from the ground state's."}, "notes": ["The gradients are for atoms at rest. Vzz is the tensor's principal value of largest size. A coupling is the size of eQVzz/h, for the isotope's tabulated quadrupole moment Q (Stone, IAEA, INDC(NDS)-0833, 2021). A site's number counts its element's sites in the structure's order.", "Spin–orbit coupling is left out, which can move the gradients at and beside Pt. In our tests it moved some heavy elements' by next to nothing, and Bi's in Bi₂Se₃ by over half."], "caution": "Some of these results are doubtful; see the notes after them.", "values": {"sites": {"Mg1": {"Vzz_1e21_V_per_m2": -1.36, "asymmetry": 0.31, "isotope": "25Mg", "quadrupole_coupling_size_MHz": 6.53, "highest_NQR_line_MHz": 1.92}, "Mg2": {"Vzz_1e21_V_per_m2": 1.88, "asymmetry": 0.53, "isotope": "25Mg", "quadrupole_coupling_size_MHz": 9.06, "highest_NQR_line_MHz": 2.59}, "Mg3": {"Vzz_1e21_V_per_m2": -1.3, "asymmetry": 0.68, "isotope": "25Mg", "quadrupole_coupling_size_MHz": 6.26, "highest_NQR_line_MHz": 1.75}, "Pt1": {"Vzz_1e21_V_per_m2": -20.7, "asymmetry": 0.11, "Vzz_axis": "along a (towards a neighbouring Cu)"}, "Pt2": {"Vzz_1e21_V_per_m2": -10.4, "asymmetry": 0.87, "Vzz_axis": "along c"}, "Cu1": {"Vzz_1e21_V_per_m2": -5.2, "asymmetry": 0.29, "isotope": "63Cu", "quadrupole_coupling_size_MHz": 27.6, "highest_NQR_line_MHz": 14.0}, "Cu2": {"Vzz_1e21_V_per_m2": 1.26, "asymmetry": 0.24, "isotope": "63Cu", "quadrupole_coupling_size_MHz": 6.71, "highest_NQR_line_MHz": 3.39}}}, "structure": {"cell": {"a": 8.186, "b": 8.561, "c": 9.092}, "sites": [["Mg", "8l", 0, 0.2853, 0.3326], ["Mg", "8m", 0.1901, 0, 0.2495], ["Mg", "8n", 0.1824, 0.2791, 0], ["Pt", "2a", 0, 0, 0], ["Pt", "2c", 0.5, 0.5, 0], ["Cu", "4e", 0.3451, 0, 0], ["Cu", "4j", 0.5, 0, 0.3678]], "relaxed_in": "r²SCAN", "starting_structure": "a calculated one from the Alexandria database"}, "ground_state": {"method": "r²SCAN", "program": "dft", "energy_above_hull_meV_per_atom": 57, "magnetic_order": "none"}, "notes_on_the_results": {"notes": ["By Löwdin's projections in the DFT code, Pt1's d orbitals hold 9.50 electrons, and dxy + dx²−y² − (dxz + dyz)/2 − dz² is +0.09, with z along the axis of Vzz; Pt2's d orbitals hold 9.48 electrons, and dxy + dx²−y² − (dxz + dyz)/2 − dz² is +0.02, with z along the axis of Vzz. These counts move charge from anions to cations, so they compare only between sites with like neighbours, and to about 0.03 electron. A positive imbalance makes Vzz more positive, but uneven p orbitals, which aren't counted, often outweigh it.", "The gradient at Pt1 and Pt2 is what is left of large parts that cancel.", "At Mg1, Mg2, Mg3, Cu1 and Cu2, a coarser mesh of k-points may change the gradient by up to a quarter, or by 0.04 × 10²¹ V/m² where it is small.", "We haven't compared a gradient at Pt1 and Pt2 with measurement, so the known error doesn't cover it.", "Where the asymmetry is near 1, Vzz's sign and axis say little."]}, "run_times": {"this_property": ["r²SCAN single point with electric field gradients (18 atoms, 9×9×9 k-mesh): 3.1 min on 4 vCPUs (Intel Xeon).", "r²SCAN single point with electric field gradients on a coarser k-mesh as a check (18 atoms, 288 k-points): 2.3 min on 4 vCPUs (Intel Xeon).", "r²SCAN single point (18 atoms, 288 k-points): 13 s on 16 vCPUs (AMD EPYC).", "Together these used 25 vCPU-minutes."]}}